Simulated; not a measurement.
{"formula": "LaPd2GaSi", "space_group": "P4/nmm", "property": "electric field gradients and quadrupole couplings", "method": {"name": "r²SCAN", "program": "our DFT code", "known_error": "In our tests on 74 crystals, 83 quadrupole couplings of various elements lay typically 10% from the measured ones, and within 25% four times in five, though small ones can be far off."}, "notes": ["The gradients are for atoms at rest. Vzz is the tensor's principal value of largest size. A coupling is the size of eQVzz/h, for the isotope's tabulated quadrupole moment Q (Stone, IAEA, INDC(NDS)-0833, 2021). A site's number counts its element's sites in the structure's order."], "caution": "Some of these results are doubtful; see the notes after them.", "values": {"sites": {"La": {"Vzz_1e21_V_per_m2": 6.24, "asymmetry": 0.0, "isotope": "139La", "quadrupole_coupling_size_MHz": 31.1, "highest_NQR_line_MHz": 6.66}, "Pd1": {"Vzz_1e21_V_per_m2": 2.59, "asymmetry": 0.0, "isotope": "105Pd", "quadrupole_coupling_size_MHz": 41.3, "highest_NQR_line_MHz": 12.4}, "Pd2": {"Vzz_1e21_V_per_m2": -1.58, "asymmetry": 0.0, "isotope": "105Pd", "quadrupole_coupling_size_MHz": 25.2, "highest_NQR_line_MHz": 7.55}, "Ga": {"Vzz_1e21_V_per_m2": -3.09, "asymmetry": 0.0, "Vzz_axis": "along c", "isotope": "69Ga", "quadrupole_coupling_size_MHz": 12.8, "highest_NQR_line_MHz": 6.38}, "Si": {"Vzz_1e21_V_per_m2": -0.31, "asymmetry": 0.0}}}, "structure": {"origin_choice": 2, "cell": {"a": 4.314, "c": 10.168}, "sites": [["La", "2c", 0.25, 0.25, 0.2485], ["Pd", "2a", 0.75, 0.25, 0], ["Pd", "2c", 0.25, 0.25, 0.639], ["Ga", "2b", 0.75, 0.25, 0.5], ["Si", "2c", 0.25, 0.25, 0.8767]], "relaxed_in": "r²SCAN", "starting_structure": "a calculated one, made by putting other elements into a structure from the Materials Project or the Crystallography Open Database and relaxing it with the learned potential PET-OMat"}, "ground_state": {"method": "r²SCAN", "program": "our DFT code", "energy_above_hull_meV_per_atom": 0, "magnetic_order": "none"}, "notes_on_the_results": {"notes": ["By Löwdin's projections, Ga's p orbital along the axis of Vzz holds 0.81 electrons, and the two across it 0.71 each on average. These counts move charge from anions to cations, so they compare only between sites with like neighbours, and to about 0.03 electron. In our tests an imbalance of under 0.2 electron followed the gradient poorly.", "The gradient at Pd1 and Pd2 is what is left of large parts that cancel. In our repeats of gradients over 0.3 × 10²¹ V/m² that passed our other checks, our DFT code's and VASP's sizes differed by over a quarter at 3 of 36 sites of Pd and 12 of 55 of Pt.", "At La, Pd1, Pd2 and Si, a coarser mesh of k-points may change the gradient by up to a quarter, or by 0.04 × 10²¹ V/m² where it is small."]}, "run_times": {"this_property": ["Our DFT code, r²SCAN single point with electric field gradients (10 atoms, 2,048 k-points): 18 s on 16 vCPUs (AMD EPYC).", "Our DFT code, r²SCAN single point with electric field gradients (10 atoms, 968 k-points): 28 s on 4 vCPUs (AMD EPYC).", "Our DFT code, r²SCAN single point (10 atoms, 486 k-points): 24 s on 4 vCPUs (AMD EPYC).", "Together these used 8.3 vCPU-minutes."]}}